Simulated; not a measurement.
{"formula": "Tl5NpO6", "space_group": "C2/m", "property": "spin–orbit splittings at the band edges", "method": {"name": "r²SCAN with spin–orbit coupling", "program": "dft", "known_error": "In our tests on 11 semiconductors with no atom heavier than tellurium, r²SCAN's split-off energies were typically 5% under the measured ones (in Carrier and Wei, arXiv:cond-mat/0403409), while its gaps are usually too narrow, and its spin splittings have had only one test against measurement (Sakano et al., arXiv:1205.3005)."}, "notes": ["The bands, and so the gap, were made self-consistent with spin–orbit coupling, with no atom moved.", "The crystal has an inversion, which with time reversal keeps every level twofold, so no band's spins are split.", "Coordinates of k are in the reciprocal axes of the conventional cell.", "The remaining notes are on the crystal's structure and ground state.", "Where empty 5f levels set the gap, that in r²SCAN can be far narrower than a hybrid functional's, and we haven't tested it against measurement.", "With spin–orbit coupling a gap in r²SCAN is usually too narrow, so it needn't be nearer the real one than the gap without."], "values": {"r²SCAN_gap_without_the_coupling_eV": 0.98, "r²SCAN_gap_with_the_coupling_eV": 0.85, "valence_top_at": "Γ", "conduction_bottom_at": "zone-boundary point k = (0, 1, 0)", "valence_spin_splitting_meV": 0, "valence_spin_splitting_coefficient_α_eV_Å": 0, "conduction_spin_splitting_meV": 0, "conduction_spin_splitting_coefficient_α_eV_Å": 0}, "structure": {"cell": {"a": 6.759, "b": 11.579, "c": 6.356, "beta": 108.58}, "sites": [["Tl", "2a", 0, 0, 0], ["Tl", "4g", 0, 0.3398, 0], ["Tl", "4h", 0, 0.1667, 0.5], ["Np", "2d", 0, 0.5, 0.5], ["O", "4i", 0.3304, 0, 0.732], ["O", "8j", 0.1859, 0.3796, 0.6788]], "relaxed_in": "r²SCAN", "starting_structure": "a calculated one from the Alexandria database"}, "ground_state": {"method": "r²SCAN", "program": "dft", "energy_above_hull_meV_per_atom": 60, "magnetic_order": "none"}, "notes_on_the_results": {"notes": ["Without the coupling, neither edge is a threefold level that lies clear of the other bands, so no split-off energy is given."]}, "run_times": {"this_property": ["r²SCAN+SOC single point with band energies (12 atoms, 80 k-points, with a search for the band edges over many further k-points): 4.0 min on 16 vCPUs (Intel Xeon)."]}}